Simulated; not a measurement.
{"formula": "MgO", "space_group": "Fm-3m", "property": "an insulator's quasiparticle gap, with spin–orbit coupling", "method": {"name": "G₀W₀ with spin–orbit coupling, starting from the crystal as relaxed in r²SCAN", "program": "dft", "run_in": "G₀W₀ from r²SCAN", "as_run": ["G₀W₀ from r²SCAN, by the DFT code, on the structure that r²SCAN relaxed in the DFT code, with the screening's full dependence on frequency and without phonons."], "in_general": "One step of many-body perturbation theory corrects the band edges, usually r²SCAN's. With elements beyond Ni, each then moves as spin–orbit coupling moves it in r²SCAN. Excitons and phonons are left out. On 23 heavy-atom crystals it missed measured gaps by 0.2 eV on average and 0.9 at worst, mostly too wide. Beyond those, CsF's was 0.8 too narrow. Copper's filled d levels make gaps about 1 eV too narrow, probably partly because our basis is incomplete. The DFT code calculates the quasiparticle levels, and r²SCAN's with and without the coupling. Our own scripts extrapolate the first in plane waves and k-points, interpolate them onto the crystal's denser bands, and add the coupling's effect.", "caveats": ["Leaving out phonons usually makes such a gap too wide, but G₀W₀ itself can fall short here, and the two errors then partly cancel: against measured gaps with the phonons' narrowing removed, G₀W₀ from r²SCAN was 0.3 eV too narrow in MgO and 0.9 in LiF.", "No parameter was fitted to measurement, but r²SCAN is G₀W₀'s usual start here because it came nearest to measured gaps in tests, which may have included this crystal."]}, "notes": ["G₀W₀ from r²SCAN, by the DFT code, on the structure that r²SCAN relaxed in the DFT code, with the screening's full dependence on frequency and without phonons.", "Leaving out phonons usually makes such a gap too wide, but G₀W₀ itself can fall short here, and the two errors then partly cancel: against measured gaps with the phonons' narrowing removed, G₀W₀ from r²SCAN was 0.3 eV too narrow in MgO and 0.9 in LiF."], "values": {"band_gap_by_G₀W₀_in_eV": 8.12, "least_direct_gap_by_G₀W₀_in_eV": 8.12, "excess_of_the_least_direct_gap_over_the_band_gap_by_G₀W₀_in_eV": 0}, "structure": {"cell": {"a": 4.204}, "sites": [["Mg", "4a", 0, 0, 0], ["O", "4b", 0.5, 0.5, 0.5]], "relaxed_in": "r²SCAN", "starting_structure": "a measured one from the Crystallography Open Database"}, "notes_on_the_results": {"notes": ["Band gap by G₀W₀: 8.12 eV, direct, at Γ. No atom is heavy enough for spin–orbit coupling to matter, so it wasn't calculated.", "In r²SCAN, G₀W₀'s two edge states lie 5.68 eV apart. With bare exact exchange in place of r²SCAN's exchange and correlation they would lie 15.2 eV apart, so screening takes back 7.1 eV. The quasiparticles' weights Z are 0.81 at the top and 0.86 at the bottom.", "Convergence: 343 k-points, with the screening and the empty bands cut off at 100 eV, give an unconverged 7.54 eV. Extrapolating the mesh, from 125 and 343 points, changes that by −0.01 eV. Extrapolating the basis, by runs with harder PAW files and cutoffs of up to 600 eV on a coarser mesh, changes it by +0.59 eV. The numerical error is about ±0.06 eV, mostly from the basis."], "on_the_method": {"caveats": ["The numerical error is about ±0.06 eV, mostly from the basis."], "uncertainty_of_the_calculation": {"band gap": "0.06 eV"}}}, "run_times": {"this_calculation": ["G₀W₀@r²SCAN quasiparticle energies with their ground state, 6 runs (2 atoms): from 3 s (5×5×5 k-mesh, 50 bands, 100 eV screening cutoff) to 25 s (3×3×3 k-mesh, 628 bands, 600 eV screening cutoff) on 4 vCPUs (Intel Xeon), summing to 53 s.", "r²SCAN single point with band energies (2 atoms, 8×8×8 k-mesh, bands at 31 k-points): 1 s on 4 vCPUs (Intel Xeon).", "Together these used 3.6 vCPU-minutes."]}}